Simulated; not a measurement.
{"material": "Pca2₁ HfO₂(100) on Fm-3m TaC(100)", "what": "A dielectric film's permittivity, and the inverse capacitance of its ideal interface, calculated in r²SCAN+rVV10", "check_against_measurements": "The interface capacitance from this method failed its check against measurements, so it is only an ideal, abrupt interface's and shouldn't be taken for a real device's. On six measured capacitors it did worse than guessing, being about 60 m²/F too low for two of amorphous Al₂O₃, for which sapphire stood in, and from 7 too low to 9 too high for the others. The permittivities were far better than guessing, but also missed the bars that were set beforehand: the static one through a few crystals with soft modes, and the electronic one narrowly.", "cell": {"method": "Both lattices are from r²SCAN+rVV10 in VASP, and the electrode is strained to fit the film. This is the pair's smallest fit, whose faces needn't be those that would grow. The learned potential PET-MAD, with D3's dispersion, relaxed 32 placings and chose the endings and how the two lie. r²SCAN+rVV10 in our DFT code then relaxed the stack to 0.01 eV/Å, within any symmetry that it nearly had, and with the electrode's last 3 Å held where that potential left it. The DFT runs have no spin. It wasn't searched for unstable modes, and nothing tests whether the two would react.", "film": {"bulk_lattice_lengths_A": [5.223, 5.015, 5.037], "atoms": 108, "thickness_between_outer_atoms_A": 22.8, "plane_at_the_interface_before_relaxing": "2 O"}, "electrode": {"bulk_lattice_lengths_A": [4.455, 4.455, 4.455], "atoms": 50, "thickness_between_outer_atoms_A": 9.1, "plane_at_the_interface_before_relaxing": "5 Ta and 5 C", "strain_in_the_plane": "+1.1% and +0.7%"}, "shortest_distance_across": "2.09 Å, from the electrode's Ta to the film's O"}, "definitions": "The permittivity is along the film's normal. For a film of thickness t, 1/C per area is t/(ε ε₀) plus this one interface's inverse capacitance, and a capacitor's other interface adds its own. t counts from where the film would begin if all its atoms had the density of its middle, and each Å by which that plane is moved into the film adds 11.29/ε m²/F. A negative value only means that the film acts thinner than t. The added oxide thickness is the same quantity in Å of SiO₂. The electrode's imperfect screening is included. A small part of that, the Fermi level's rise within its bands, was worked out from its levels outside the program. Here t counts from 1.34 Å above the electrode's highest atom. Our DFT code's own output counts t from the input's dielectric_boundary, midway between the two sides, and lacks that small part, so it prints another value.", "with_relaxed_ions": {"method": "r²SCAN+rVV10, on 4×4 k-points with 0.15 eV of Gaussian smearing. A charged sheet over the film draws in 3×10¹² electrons per cm², and the values come from a straight line through the potential's change in the film. The ions relax in its field, at 0 K, with the film free along its normal and in shear but clamped in its plane. Constant forces cancel those that the first relaxation left.", "program": "Our DFT code (PAW, 500 eV)", "known_error": "The permittivity was a median of 4% from measurements at room temperature, on 39 crystals, but four of the five measured above 30 came out 18 to 110% too high. The inverse capacitance failed its check, and in trials on about 40 stacks a thicker film, a tighter relaxation or an electrode's finer k-mesh moved it by up to 0.8 m²/F, but for one that then fell into another structure.", "errors_from_the_lines_bend_and_any_leak_alone": {"permittivity": 0.2, "inverse_capacitance_m2_per_F": 0.07}, "static_permittivity": 18.6, "inverse_interface_capacitance_m2_per_F": 0.3, "added_oxide_thickness_A": 0.1}, "with_frozen_ions": {"method": "r²SCAN+rVV10, on 4×4 k-points with 0.15 eV of Gaussian smearing. A charged sheet over the film draws in 3×10¹² electrons per cm², and the values come from a straight line through the potential's change in the film. The ions are frozen.", "program": "Our DFT code (PAW, 500 eV)", "known_error": "The permittivity was 5% too high on average, against 36 measured crystals. This inverse capacitance wasn't compared with measurements. A k-mesh twice as fine moved it by up to 0.3 m²/F on ten electrodes. VASP repeated it within 0.5 on five of the six stacks that had a value in both codes.", "errors_from_the_lines_bend_and_any_leak_alone": {"permittivity": 0.02, "inverse_capacitance_m2_per_F": 0.2}, "electronic_permittivity": 4.64, "inverse_interface_capacitance_m2_per_F": 0.4, "added_oxide_thickness_A": 0.1}, "bulk_crystal": {"method": "The dielectric response of the film's bulk crystal in r²SCAN+rVV10, along the film's normal, at 0 K and in a fixed cell", "program": "our DFT code", "known_error": "Against measurements, the electronic value was 5% too high on average (41 crystals). The static one was a median of 5% off (43), but up to 60% too high where a mode is soft, and over three times too high in rutile.", "pressure_at_this_lattice_GPa": 0.8, "static_permittivity": 18.5, "electronic_permittivity": 4.67}, "structure": {"about": "As relaxed above. The first 108 atoms are the film's.", "cell_in_the_plane_A": [[5.015, 5.037], [-5.015, 5.037]], "symbols": "O O Hf Hf O O O O Hf Hf O O O O Hf Hf O O O O Hf Hf O O O O Hf Hf O O O O Hf Hf O O O O Hf Hf O O O O Hf Hf O O O O Hf Hf O O O O Hf Hf O O O O Hf Hf O O O O Hf Hf O O O O Hf Hf O O O O Hf Hf O O O O Hf Hf O O O O Hf Hf O O O O Hf Hf O O O O Hf Hf O O Ta C Ta C Ta C Ta C Ta C Ta C Ta C Ta C Ta C Ta C Ta C Ta C Ta C Ta C Ta C Ta C Ta C Ta C Ta C Ta C Ta C Ta C Ta C Ta C Ta C", "positions_A": "0.01 8.84 39.79; -2.56 6.15 39.60; 1.19 2.52 38.86; -1.23 4.97 38.68; 2.70 3.42 37.99; 0.08 1.26 37.75; 0.10 3.76 37.20; -2.27 5.86 36.87; -1.22 7.54 36.27; -3.84 5.00 35.96; 2.17 3.27 35.37; -0.19 6.28 34.98; -0.20 8.79 34.64; -2.85 5.76 34.20; 1.15 2.50 33.64; -1.20 5.01 33.32; 2.82 3.22 32.76; 0.16 1.23 32.29; 0.17 3.75 32.05; -2.19 5.72 31.55; -1.20 7.53 31.02; -3.87 5.01 30.69; 2.13 3.20 30.15; -0.22 6.27 29.64; -0.23 8.79 29.45; -2.89 5.71 28.93; 1.14 2.49 28.40; -1.20 5.01 28.06; 2.84 3.19 27.53; 0.17 1.23 27.02; 0.18 3.75 26.83; -2.18 5.71 26.30; -1.19 7.53 25.78; -3.87 5.00 25.44; 2.14 3.20 24.90; -0.23 6.27 24.39; -0.23 8.78 24.22; -2.87 5.70 23.66; 1.15 2.49 23.17; -1.17 5.01 22.78; 2.82 3.17 22.23; 0.14 1.20 21.87; 0.24 3.72 21.58; -2.18 5.75 20.93; -1.13 7.52 20.50; -3.94 4.95 20.35; 2.35 3.31 19.38; -0.10 6.26 19.14; -0.16 8.82 19.01; -2.82 6.41 17.26; 0.31 2.24 17.49; -0.99 5.31 17.36; 1.04 4.18 17.01; 4.35 5.54 16.96; 0.01 3.80 39.79; 2.46 6.15 39.60; 1.19 7.56 38.86; 3.78 4.97 38.68; -2.31 3.42 37.99; 0.08 6.30 37.75; 0.10 8.80 37.20; 2.74 5.86 36.87; -1.22 2.50 36.27; 1.17 5.00 35.96; -2.84 3.27 35.37; -0.18 1.24 34.98; -0.20 3.75 34.64; 2.16 5.76 34.20; 1.15 7.54 33.64; 3.82 5.01 33.32; -2.19 3.22 32.76; 0.16 6.27 32.29; 0.17 8.79 32.05; 2.83 5.72 31.55; -1.20 2.50 31.02; 1.14 5.01 30.69; -2.89 3.20 30.15; -0.22 1.23 29.65; -0.23 3.75 29.44; 2.13 5.71 28.93; 1.14 7.53 28.40; 3.82 5.01 28.06; -2.18 3.19 27.54; 0.17 6.27 27.01; 0.18 8.79 26.83; 2.83 5.71 26.31; -1.19 2.49 25.78; 1.13 5.01 25.45; -2.89 3.18 24.92; -0.21 1.23 24.42; -0.23 3.76 24.20; 2.11 5.71 23.70; 1.15 7.52 23.17; 3.77 4.99 22.84; -2.18 3.22 22.28; 0.18 6.25 21.76; 0.16 8.76 21.66; 2.85 5.69 21.07; -1.12 2.47 20.54; 1.18 4.93 20.10; -2.83 3.30 19.71; 0.17 1.35 19.33; -0.34 3.76 19.02; 2.33 5.83 18.49; 1.47 7.55 18.00; 3.23 4.02 17.55; -1.90 3.42 17.08; -0.28 7.39 16.96; 4.10 5.43 6.22; 3.10 3.41 6.00; 3.10 3.41 8.35; 0.09 7.44 8.27; 4.10 5.43 10.52; 3.10 3.41 10.54; 3.10 3.44 12.79; 4.11 5.43 12.71; 4.10 5.44 14.88; 3.09 3.44 15.08; 1.09 4.42 6.22; 0.09 2.41 6.00; 0.09 2.40 8.35; -2.92 6.43 8.27; 1.09 4.42 10.51; 0.09 2.41 10.54; 0.08 2.39 12.79; 1.09 4.41 12.74; 1.12 4.46 14.92; 0.11 2.39 15.04; 0.09 7.44 6.22; -0.92 5.43 6.00; -0.91 5.43 8.35; 1.09 4.42 8.27; 0.09 7.44 10.52; -0.91 5.43 10.55; -0.91 5.41 12.81; 0.08 7.44 12.72; 0.10 7.50 14.89; -0.92 5.40 15.09; -2.92 6.44 6.22; -3.93 4.42 6.00; -3.92 4.42 8.35; -1.92 3.41 8.27; -2.92 6.44 10.53; -3.92 4.42 10.53; -3.92 4.41 12.74; -2.92 6.44 12.74; -2.91 6.39 14.90; -3.91 4.41 14.96; -1.92 3.41 6.22; 2.09 6.43 6.00; 2.10 6.43 8.35; 4.10 5.43 8.27; -1.91 3.41 10.52; 2.09 6.43 10.54; 2.09 6.45 12.77; -1.91 3.42 12.73; -1.96 3.34 14.90; 2.07 6.43 15.08"}, "run_times": ["structure search with the learned potential PET-MAD and D3 (158 atoms): 454 s on 16 vCPUs (AMD EPYC).", "r²SCAN+rVV10 relaxation of the stack in our DFT code (158 atoms): 602 s on 32 vCPUs (AMD EPYC).", "r²SCAN+rVV10 gating of the stack with frozen ions in our DFT code (158 atoms): 964 s on 32 vCPUs (AMD EPYC).", "r²SCAN+rVV10 gating of the stack with relaxed ions in our DFT code (158 atoms): 5,001 s on 60 vCPUs (Intel Xeon).", "r²SCAN+rVV10 dielectric response of the bulk crystal in our DFT code (12 atoms): 57 s on 16 vCPUs (AMD EPYC)."]}